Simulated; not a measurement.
{"formula": "LaCuOS", "space_group": "P4/nmm", "property": "point defect", "of": {"defect": "N on S's site"}, "method": {"name": "r²SCAN supercell at one k-point, searched from several starting structures in PBEsol, corrected for its size, and set against HSE06's band edges", "program": "VASP 6.6.1, with our DFT code for the band edges and the permittivity, and pydefect 0.10.1 for the correction", "known_error": "Twenty-four acceptors' levels were 0.26 eV from measured ones on average, and mostly too deep; formation energies were 0.5 eV off for Schottky and Frenkel pairs, nearly all in halides, and a like calculation of neutral oxygen vacancies was 0.8 eV off."}, "notes": ["Charges from +1 to −1 were calculated, in a supercell of 64 atoms whose images lie 11.3 Å apart. There, at one mean-value k-point, away from Γ, VASP relaxed nine defect structures with PBEsol, and then, with r²SCAN, the best at each charge that the defect held. A relaxation stops, often at its first step in the second functional, once it is predicted to gain under 4 meV more in the first or 8 meV in the second, and that gain is counted. One that runs out of steps may have up to 50 meV left. The size correction (after Kumagai and Oba) uses a static permittivity of 17 to 23 by axis.", "N₂ and O₂ are taken as no richer than at 1000 K and 1 bar, and all else is at 0 K.", "The remaining notes are on the crystal's structure and ground state.", "r²SCAN puts Cu's and Ag's filled d levels too high, so such a compound's gap is typically 0.6 to 1.1 eV too narrow, and can close."], "caution": "Some of these results are doubtful; see the notes after them.", "values": {"host_band_gap_eV": 2.89, "stable_charges": [0, -1], "further_charges_may_be_stable": true, "transition_levels": [{"charges": "0/-1", "above_valence_band_eV": 1.05, "below_conduction_band_eV": 1.84}], "formation_energy_with_fermi_level_at_valence_band_top_eV": {"0": 3.83, "-1": 4.88}, "formation_energy_with_fermi_level_in_mid_gap_eV": 3.44, "growth_for_these_energies": {"favours_the_defect": "most", "chemical_potentials_from_elements_at_0_K_eV": {"N": -1.03, "S": -0.84}, "in_equilibrium_with": ["elemental Cu", "N₂ gas at 1000 K and 1 bar", "solid La₂O₂S from the Materials Project"]}, "unpaired_electrons": {"0": 1, "-1": 0}, "capture_of_a_carrier": {"charge_before": 0, "captures": "electron", "zero_phonon_line_eV": 1.84, "relaxation_energy_eV": 0.58, "mean_phonon_energy_meV": 24, "huang_rhys_factor": 23.9, "classical_barrier_to_nonradiative_capture_eV": 0.68, "emission_peak_if_radiative_eV": 1.26, "emission_width_at_300_K_eV": 0.42}}, "structure": {"origin_choice": 2, "cell": {"a": 3.98, "c": 8.536}, "sites": [["La", "2c", 0.25, 0.25, 0.3515], ["Cu", "2a", 0.75, 0.25, 0], ["O", "2b", 0.75, 0.25, 0.5], ["S", "2c", 0.25, 0.25, 0.8419]], "relaxed_in": "r²SCAN", "starting_structure": "a measured one from the Crystallography Open Database"}, "ground_state": {"method": "r²SCAN", "program": "our DFT code", "energy_above_hull_meV_per_atom": 0, "magnetic_order": "none"}, "notes_on_the_results": {"notes": ["Aligned by the mean electrostatic potential, HSE06's valence-band top lies 0.67 eV below r²SCAN's, and its conduction-band bottom 0.27 eV above r²SCAN's, whose gap is 1.96 eV with the supercell's settings. Unless it is said below, a deep level stays put while those edges move, so its depth changes by that edge's shift.", "It isn't clear whether one of its orbitals shifts with a band edge from r²SCAN to HSE06, which leaves its donor level (between 2.22 and 2.89 eV below the conduction-band bottom) unsettled.", "At a charge of −1, it has 4 Cu at 1.99 to 2.05 Å and 4 La at 3.25 Å, where S had 4 Cu at 2.40 Å and 4 La at 3.26 Å. At a charge of 0, with one unpaired electron and 38% of the atoms' spin on one N, it has 4 Cu at 1.93 to 1.97 Å, where S had 4 Cu at 2.40 Å and 4 La at 3.26 Å (of which 4 La are now 3.52 to 3.60 Å away), and lies 0.5 Å off the site.", "At a charge of 0 the defect can capture an electron from the conduction-band bottom, which frees 1.84 eV. The atoms then move, by 3.5 amu^½ Å in mass-weighted distance, and give 0.58 eV to phonons, so the emission peaks at 1.26 eV. Of that relaxation, 0.18 eV is the correction for the cell's size, mostly for the ions' polarisation beyond it. The motion and its forces are only those within the cell. By the forces that set off that motion, the phonons' mean energy is 24 meV, and so the Huang–Rhys factor is 24. That makes the band 0.28 eV wide at half its height in the cold, and 0.42 eV at 300 K. The two states' parabolas cross 0.68 eV up, which is the classical barrier to capture without light. Any error in HSE06's gap passes into these energies. Stiff modes rule the phonons' mean energy, so the Huang–Rhys factor is a lower bound. In our tests in GaN, this method's emission peaks were 0.15 to 0.9 eV too low.", "Much of the conduction-band bottom lies on La, whose 4f levels r²SCAN misplaces, so the defect's levels are less sure than usual.", "These further numbers aren't settled. A state at a charge of +1 isn't counted, since a carrier is too loosely held for this method to be trusted on its energy. If it is counted, then by r²SCAN's own states, at +1, 0 and −1, (+1/0) lies 0.00 eV above the valence-band top. A carrier in a wide orbital is counted from its band edge there, and moves with it from r²SCAN to HSE06. The energy of so spread a hole depends on the cell. At its one k-point, the perfect crystal's highest filled level lies 0.11 eV below the valence-band top.", "Only the nearest neighbours are listed, so longer bonds may be left out. HSE06 often makes so wide a gap too narrow, by a few tenths of an eV or, in the widest, by over 2 eV, so levels may lie further from one edge or both than is given, and one just inside the true gap may be missed. The edges' error also passes into the formation energies of charged states, and of those with a shallow or localised carrier."]}, "run_times": {"this_property": ["Our DFT code, r²SCAN single point (8 atoms, 64 k-points): 6 s on 4 vCPUs (AMD EPYC).", "Our DFT code, HSE06 single point (8 atoms, 64 k-points): 16 s on 16 vCPUs (AMD EPYC).", "Our DFT code, r²SCAN single point with band energies (8 atoms, 128 k-points, bands at 4 k-points): 6 s on 4 vCPUs (AMD EPYC).", "Our DFT code, r²SCAN DFPT Γ-point phonons, permittivity and Born charges with their ground state (8 atoms, 100 k-points, further k-points of its own for the field's response): 33 s on 16 vCPUs (AMD EPYC).", "pydefect, finite-size charge corrections, 15 runs: 2 to 5 s each on 4 vCPUs (AMD EPYC), summing to 47 s.", "Its runs, timed or not, include those on the perfect crystal, and any on an element, but not those behind its hull of competing phases."]}}